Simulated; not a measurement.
{"fragment": "SiClN(CH3)2", "formula": "SiC2H6NCl", "face": "IrSi(011)", "about": "Part of a network of reactions for the thermal atomic layer deposition of IrSi on itself. The slab was cut from the crystal at rev-vdW-DF2's lattice (a = 5.556, b = 3.295, c = 6.265 Å), and is 7.4 Å thick, with its lowest 50% of atoms held and Si outermost. In rev-vdW-DF2 it had the lowest surface energy, by only 1 to 3%, of 38 endings of 9 low-index faces that aren't polar, each in its smallest cell, at chemical potentials midway between those of the film's equilibria with its two neighbouring solids. In rev-vdW-DF2's tests of this slab with Cl, CO and an adatom, a finer k-mesh than the energies' moved an energy of adsorption by up to 0.03 eV (1.6%), and more held layers by 0.07 eV (4.1%), where the percentages are of those energies' mean size.", "method": "Plane-wave PAW DFT. rev-vdW-DF2 made the structures and vibrations, from starts that learned potentials proposed, and r²SCAN+rVV10, optB88-vdW and RPBE are single points on those structures. optB88-vdW is close kin to rev-vdW-DF2, so their agreement shows little, and RPBE has no dispersion, so it binds large fragments too weakly. A star marks what is adsorbed. Each fragment is alone in its cell on a clean face, where a film that grows is crowded and rough. Energies are electronic, with no zero-point energy unless they say so. The slab is Ir48Si48, with its lowest 48 atoms held, in a cell of 1.57 nm² by 25 Å, with a dipole correction. Its k-mesh is 2×2 shifted for structures and 2×2 shifted for energies, which are extrapolated from a Gaussian smearing of 0.2 eV. Each energy had a search for lower electronic states. rev-vdW-DF2's also tested for a magnet, and the other methods have spin only where it found one. Free molecules and solids were relaxed in rev-vdW-DF2 too, in cells and meshes of their own, and each method has one cutoff for them and the slab. Atoms count as bonded within 1.22 times the sum of their covalent radii plus 0.1 Å, and hollows of different stacking aren't told apart. Wavenumbers are with the slab held still, so by the reduced mass the stretch of a bond to one of its atoms is too low, by up to about half where that atom is much the lighter.", "search": "The learned potential PET-MAD relaxed 112 starts, which were made by docking it at random sites. It then tried 96 changes to the lowest. Another learned potential relaxed 144 more starts. DFT relaxed 2 of the proposed structures.", "known_errors": ["Against 9 binding energies of H, O and small molecules on Ru, Rh and Ir, derived from measurements, the mean absolute error was 0.33 eV (29% of the mean size) in rev-vdW-DF2, 0.49 (43%) in r²SCAN+rVV10, 0.33 (29%) in optB88-vdW and 0.29 (25%) in RPBE. In rev-vdW-DF2, all of them were too strong. RPBE's error is mostly that of NH₃ and two alkanes, which it binds too weakly or not at all. In rev-vdW-DF2, 7 differences between them of over 0.2 eV (0.61 on average) were 25% off, and 100% had the right sign. So rev-vdW-DF2 missed our pass mark (0.2 eV and 25%, with differences under 50% off and 85% right in sign). Trends between faces are barely tested. No measured case had a halogen, a precursor or a large ligand, or was on Mo or a compound.", "A random 75 early fragments were searched again, about three times as hard and from another seed. In rev-vdW-DF2 that found a state over 0.1 eV lower (3% of a mean formation energy) in 6 of them, by at most 0.8 eV. The larger ones among them had had about 50 to 65 starts on PET-MAD, where later ones have 112."], "first_starts_that_became_something_else_on_PET-MAD": {"SiN(CH3)2* + Cl*": 9}, "formation_energy_eV": {"reaction": "2 CH4(g) + NH3(g) + SiH4(g) + HCl(g) → SiClN(CH3)2* + 5 H2(g)", "rev-vdW-DF2": -1.84, "r²SCAN+rVV10": -1.91, "optB88-vdW": -1.83, "RPBE": -0.1, "range": "1.81 eV, 127% of their mean size (0.08 eV without RPBE)", "signs": "agree"}, "in_rev-vdW-DF2": {"bonded": "N to 1 Si; Si to 2 Ir and 1 Si", "bonds_to_the_slab_Å": {"N5–Si(s)": [1.96], "Si10–Ir(s)": [2.32, 2.34], "Si10–Si(s)": [2.8]}, "own_bonds_Å": {"C1–N5": 1.49, "N5–C6": 1.49, "N5–Si10": 1.92, "Si10–Cl11": 2.09}, "bader_charge_e": 0.43, "bader_charges_e": {"C1": 0.27, "N5": -1.49, "C6": 0.27, "Si10": 1.92, "Cl11": -0.74}, "work_function_eV": {"clean": 4.95, "with_it": 4.42}, "d_band_centre_of_the_bonded_atoms_when_clean_eV": -2.11, "largest_move_of_a_slab_atom_Å": 0.32, "poses_and_their_eV_above_it_on_the_structures_mesh": [["N to 1 Si; Si to 2 Ir and 1 Si", 0.0], ["N to 1 Si; Si to 2 Ir and 1 Si", 0.2]], "structure_Å": "C1 0.00 0.00 2.81; H2 0.05 1.00 2.36; H3 0.52 0.00 3.78; H4 -1.06 -0.27 2.94; N5 0.63 -1.00 1.89; C6 0.57 -2.34 2.53; H7 1.11 -2.31 3.49; H8 1.04 -3.09 1.87; H9 -0.48 -2.62 2.70; Si10 2.37 -0.49 1.26; Cl11 3.16 0.50 2.93; Si(s) -0.16 -0.83 0.11; Ir(s) 1.78 0.41 -0.80; Ir(s) 3.78 -1.54 -0.28"}, "run_times": ["a search for a fragment's poses with the learned potential PET-MAD (107 atoms): 640 s on 16 vCPUs (AMD EPYC).", "relaxations with a learned potential, and not DFT (107 atoms): 19 s on one shared H100.", "rev-vdW-DF2 relaxation of a slab, 3 runs (96 to 107 atoms): 55 to 149 s each on 16 vCPUs (AMD EPYC).", "rev-vdW-DF2 single point on a slab, with a search for lower electronic states, 3 runs (96 to 107 atoms): 29 to 1,060 s each on 16 vCPUs (AMD EPYC, Intel Xeon).", "r²SCAN+rVV10 single point on a slab, with a search for lower electronic states, 2 runs (96 to 107 atoms): 116 to 286 s each on 16 vCPUs (AMD EPYC, Intel Xeon).", "optB88-vdW single point on a slab, with a search for lower electronic states, 2 runs (96 to 107 atoms): 31 to 78 s each on 16 vCPUs (AMD EPYC, Intel Xeon).", "RPBE single point on a slab, with a search for lower electronic states, 2 runs (96 to 107 atoms): 21 to 58 s each on 16 vCPUs (AMD EPYC, Intel Xeon).", "rev-vdW-DF2 force constants of an adsorbate by finite differences in the DFT code, 2 runs (107 atoms): 699 to 1,681 s each on 16 vCPUs (Intel Xeon)."]}